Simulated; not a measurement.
{"formula": "Li8Ti4O11", "space_group": "P1", "property": "refractive index and optical absorption", "method": {"name": "r²SCAN+U by independent particles, moved to HSE06's gap, without excitons, local fields, phonons or spin–orbit coupling", "program": "dft", "known_error": "In our tests on 54 crystals with direct gaps over 1.2 eV, it missed the refractive index measured below the gap by 3% on average, while Abbe numbers were about a quarter too high, and absorption near the edge was often only half the measured."}, "notes": ["The onsets share the error of HSE06's gap. In our tests on 150 semiconductors to which it gave 1 to 4 eV, HSE06 missed the measured gap by 0.3 eV on average, and was up to about 1 eV too narrow in ionic ones.", "Coordinates of k are in the reciprocal axes of the conventional cell.", "The remaining notes are on the crystal's structure and ground state.", "In our tests on oxides, the gap in r²SCAN with a U missed measured ones by 0.5 eV on average, and was about as often too wide as too narrow."], "values": {"refractive_index_at_long_wavelengths": 2.29, "electronic_permittivity": 5.25, "refractive_index_at_589_nm": 2.26, "refractive_index_at_589_nm_by_polarisation": {"nearly perpendicular to the ab plane": 1.78, "at 14° from b": 2.1, "at 8° from a": 2.85}, "birefringence_at_long_wavelengths": 0.433, "birefringence_at_589_nm": 1.072, "abbe_number": null, "onset_of_direct_absorption_at_1_per_μm_eV": 1.59, "onset_above_band_gap_eV": 0.14, "onset_of_direct_absorption_at_10_per_μm_eV": 1.72, "direct_absorption_at_589_nm_per_μm": 18, "efficiency_of_an_ideal_solar_cell_0.5_μm_thick_by_direct_absorption_percent": 26.2}, "structure": {"cell": {"a": 5.033, "b": 5.1, "c": 8.791, "alpha": 73.61, "beta": 83.7, "gamma": 80.71}, "sites": [["Li", "1a", 0, 0, 0], ["Li", "1a", -0.0026, 0.708, 0.3176], ["Li", "1a", 0.2532, 0.4555, 0.0789], ["Li", "1a", 0.4833, 0.8753, 0.1468], ["Li", "1a", 0.4949, 0.535, 0.4857], ["Li", "1a", 0.5362, 0.1949, 0.8145], ["Li", "1a", 0.748, 0.9582, 0.564], ["Li", "1a", 0.9791, 0.3992, 0.6269], ["Ti", "1a", 0.2413, 0.8067, 0.7349], ["Ti", "1a", 0.2478, 0.1165, 0.4016], ["Ti", "1a", 0.7447, 0.6226, 0.8979], ["Ti", "1a", 0.7496, 0.2902, 0.2302], ["O", "1a", 0.1112, 0.0856, 0.2018], ["O", "1a", 0.1346, 0.7698, 0.5241], ["O", "1a", 0.3441, 0.162, 0.5959], ["O", "1a", 0.3739, 0.8397, 0.9234], ["O", "1a", 0.3916, 0.4676, 0.2761], ["O", "1a", 0.5942, 0.5799, 0.7079], ["O", "1a", 0.608, 0.9469, 0.3466], ["O", "1a", 0.6561, 0.2632, 0.0225], ["O", "1a", 0.8634, 0.6404, 0.0981], ["O", "1a", 0.8798, 0.9748, 0.7813], ["O", "1a", 0.8845, 0.3301, 0.4222]], "relaxed_in": "r²SCAN+U (U = 1.4 eV on Ti)", "starting_structure": "a calculated one from the Open Quantum Materials Database"}, "ground_state": {"method": "r²SCAN+U", "program": "dft", "energy_above_hull_meV_per_atom": 40, "magnetic_order": "none"}, "notes_on_the_results": {"notes": ["Every transition is moved up by 0.58 eV, which makes the least direct gap 1.59 eV, as in HSE06. The band gap in HSE06 is 1.45 eV, and without phonons nothing is absorbed between the two. The calculated cell is nearly 2 copies of a smaller one, whose bands it folds together, so the least direct gap here may be an indirect gap of that smaller cell.", "The transition across r²SCAN+U's least direct gap, at a point near k = (0, 0.45, −0.21) in this cell's folded zone, is weak: its Kane energy 2|p|²/m is 0.11 eV, as a mean over polarisations. No transition at that point up to 3.0 eV higher has a mean Kane energy of 1 eV.", "The polarisations' onsets lie close together: their spread, from where one reaches 1 per μm to where all do, is 0.02 eV.", "Up to 9 eV, the mean ε₂, smoothed by 0.1 eV, has peaks of 3.5 at 1.8 eV, 4.8 at 3.9 eV, 5.7 at 5.7 eV and 7.5 at 8.3 eV.", "Light of 589 nm lies above the direct gap, so the index there is the real part of a complex one, which we haven't tested and which can change fast with the wavelength. The mean index doesn't rise from 656 nm to 486, where it is 2.43 and 1.88, so it has no Abbe number.", "Sunlight (AM1.5G) offers 31.0 mA/cm² above the band gap of 1.45 eV, of which a film 500 nm thick on a mirror, with no reflection at its front, absorbs 24.9 by direct transitions. With only the radiative loss of a perfect absorber with that gap, a film's efficiency would be 26.2%."]}, "run_times": {"this_property": ["HSE06 single point with band energies (23 atoms, 84 k-points, bands at 8 k-points): 2.9 min on 16 vCPUs (Intel Xeon).", "r²SCAN+U single point with independent-particle optics (23 atoms, 192 k-points, 143 bands, k·p interpolation between the k-points): 78 s on 16 vCPUs (Intel Xeon).", "r²SCAN+U single point with independent-particle optics (23 atoms, 192 k-points, 1 k-point for the optics, 48 empty bands): 57 s on 16 vCPUs (Intel Xeon).", "Together these used 83 vCPU-minutes."]}}